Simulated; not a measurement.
{"formula": "Ba3TaAs3O", "space_group": "Pnma", "property": "large polarons", "method": {"name": "r²SCAN+rVV10, by Fröhlich's model and Feynman's solution of it, from the band masses, the Born charges and the vibrations at Γ, with the response to a field in r²SCAN", "program": "dft", "known_error": "In our tests on six simple semiconductors and halides, the electrons' coupling lay within 20% of the value that follows from measurements in five (listed by Devreese, arXiv:cond-mat/0004497) and was half of it in CuCl (whose measured phonon we took from memory), and holes, edges of d or f bands and compounds of Pb, Bi or Po weren't tested."}, "notes": ["Spin–orbit coupling is left out. Where an edge is made of the levels of Ta or As, other than s levels, it can change that carrier's mass severalfold, and the other values change with the mass.", "Masses are in electron masses, at the polar phonons' energy from each band edge, and α is the Fröhlich coupling. The model leaves out short-range forces, which can trap a carrier whatever its α.", "Here k is in the reciprocal vectors of the cell that is given.", "The remaining notes are on the crystal's structure and ground state.", "The gap in r²SCAN+rVV10 is typically 20 to 30% too narrow, by our tests."], "caution": "Some of these results are doubtful; see the notes after them.", "structure": {"cell": {"a": 6.747, "b": 11.113, "c": 13.498}, "sites": [["Ba", "4c", 0.2228, 0.25, 0.1267], ["Ba", "8d", 0.2433, 0.546, 0.3681], ["Ta", "4c", 0.162, 0.25, 0.545], ["As", "4c", 0.2238, 0.25, 0.3656], ["As", "8d", 0.2355, 0.5558, 0.1169], ["O", "4c", 0.3864, 0.25, 0.9464]], "relaxed_in": "r²SCAN+rVV10", "starting_structure": "a measured one from the Crystallography Open Database"}, "values": {"electron_frohlich_coupling": 1.68, "electron_polaron_binding_meV": 35, "electron_polaron_mass_m_e": 1.1, "hole_frohlich_coupling": 2.06, "hole_polaron_binding_meV": 43, "hole_polaron_mass_m_e": 1.4, "mean_longitudinal_polar_phonon_meV": 20}, "ground_state": {"method": "r²SCAN+rVV10", "program": "dft", "energy_above_hull_meV_per_atom": 0, "magnetic_order": "none"}, "notes_on_the_results": {"notes": ["ε∞ is 6.73 and ε₀ is 13.3, and 1/ε∞ − 1/ε₀, as a mean over directions, is 0.0736. The longitudinal polar modes that screen most lie between 12 and 42 meV. One mean stands for them only roughly.", "Electrons, at a point near k = (0, 0.37, 0.16): the conductivity mass is 0.80, and α uses ⟨√m⟩² = 0.73. Summed over the polar modes, α is 1.68, and with a mean phonon of 20 meV the length √(ħ/2mω) is 16.0 Å. The polaron is bound by 34.8 meV, and its mass is 1.1. By direction and band, the masses run from about 0.50 to 1.5 or more, so one mass stands for them only roughly.", "Holes, at Γ: the conductivity mass is 0.85, and α uses ⟨√m⟩² = 1.1. Summed over the polar modes, α is 2.06, and with a mean phonon of 20 meV the length √(ħ/2mω) is 13.2 Å. The polaron is bound by 42.9 meV, and its mass is 1.4. With the band's anisotropy, the coupling adds to the polaron's mass, to first order, as α = 2.61 would in a round band. By direction and band, the masses run from about 0.46 to 5.6 or more, so one mass stands for them only roughly.", "Each band within 0.12 eV of an edge is calculated out to 0.4 Å⁻¹ from it, and interpolated smoothly between the calculated directions. The conductivity mass is from the carriers' mean squared speed in those bands, by Boltzmann's weights. Their kT is set to two fifths of the phonons' energy, so that a parabolic band's current would be carried at that energy.", "For the coupling and the range of masses, a band is taken as a parabola in each direction, which understates α and the polaron's mass where it flattens further out. Where it doesn't reach the phonons' energy, the parabola is fitted where it comes nearest to that, and is rough. In the coupling, a split-off band counts by its Boltzmann factor at 300 K, or is left out if it's over 0.04 eV away and flat in some direction. A polaron's mass is the conductivity mass times the factor that Feynman's whole solution gives for the ellipsoid that best fits its band.", "The lowest vibration at Γ, at 15 cm⁻¹, is too near zero to tell whether the crystal would distort.", "With so narrow a calculated gap, ε∞ and a light band's mass can be far off, and the polarons' values with them."]}, "run_times": {"this_property": ["r²SCAN+rVV10 finite-difference Γ-point phonons with their ground state (32 atoms, 24 k-points): 8.8 min on 16 vCPUs (Intel Xeon).", "r²SCAN DFPT permittivity and Born charges with their ground state (32 atoms, 24 k-points, further k-points of its own for the field's response): 2.3 min on 16 vCPUs (AMD EPYC).", "r²SCAN+rVV10 single point with band energies, 2 runs (32 atoms, 8 k-points): 50 s (bands at 56 k-points) and 2.0 min (bands at 204 k-points) on 16 vCPUs (Intel Xeon).", "r²SCAN+rVV10 single point with band energies (32 atoms, 8 k-points, bands at 1 k-point): 35 s on 4 vCPUs (Intel Xeon).", "Together these used 3.8 vCPU-hours."]}}